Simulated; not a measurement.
{"formula": "CaIrF5", "space_group": "C2/c", "property": "Mössbauer parameters", "of": {"nucleus": "193Ir"}, "method": {"name": "r²SCAN", "program": "dft", "known_error": "These runs use's own PAW data, which differ from the ground state's."}, "notes": ["Spin–orbit coupling is left out, which can move the gradients at and beside Ir. In our tests it moved some heavy elements' by next to nothing, and Bi's in Bi₂Se₃ by over half.", "The remaining notes are on the crystal's structure and ground state.", "In our tests on compounds of Rh, Ir, Pd, Pt or Au with oxygen or a halogen, the gap in r²SCAN was typically 30 to 50% narrower than HSE06's, which may itself be too wide.", "With spin–orbit coupling a gap in r²SCAN is usually too narrow, so it needn't be nearer the real one than the gap without."], "values": {"sites": {"Ir": {"isomer_shift_mm_per_s": -3.17, "quadrupole_splitting_mm_per_s": -3.81, "Vzz_1e21_V_per_m2": -22.7, "asymmetry": 0.75, "Vzz_axis": "towards a neighbouring F"}}}, "structure": {"cell": {"a": 9.143, "b": 6.671, "c": 7.604, "beta": 114.36}, "sites": [["Ca", "4e", 0, 0.4636, 0.25], ["Ir", "4a", 0, 0, 0], ["F", "4e", 0, 0.1018, 0.25], ["F", "8f", 0.01, 0.2995, 0.9721], ["F", "8f", 0.2378, 0.0259, 0.6238]], "relaxed_in": "r²SCAN", "starting_structure": "a calculated one from the Alexandria database"}, "ground_state": {"method": "r²SCAN", "program": "dft", "energy_above_hull_meV_per_atom": 57, "magnetic_order": "none"}, "notes_on_the_results": {"notes": ["The parameters are for atoms at rest. Velocities are for the γ ray of 73 keV. The splitting has the sign of eQVzz, for the ground level's tabulated quadrupole moment Q of +751 mb (Stone, IAEA, INDC(NDS)-0833, 2021).", "By Löwdin's projections in the DFT code, Ir's d orbitals hold 7.11 electrons, and dxy + dx²−y² − (dxz + dyz)/2 − dz² is −0.09, with z along the axis of Vzz. These counts move charge from anions to cations, so they compare only between sites with like neighbours, and to about 0.03 electron. A positive imbalance makes Vzz more positive, but uneven p orbitals, which aren't counted, often outweigh it.", "The isomer shift is against Ir metal, from the density at the nucleus by a straight line that is fitted to the measured shifts of 7 sites. So few sites make the known error itself unsure, and five of them are complex ions, which we calculated in salts of our own choice."]}, "run_times": {"this_property": ["r²SCAN single point with electric field gradients (14 atoms, 192 k-points): 25 s on 4 vCPUs (Intel Xeon).", "r²SCAN single point (14 atoms, 192 k-points): 24 s on 4 vCPUs (AMD EPYC).", "Together these used 3.3 vCPU-minutes."]}}